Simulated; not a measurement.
{"formula": "Au2B2SeS3", "space_group": "C2", "property": "second-order optical susceptibility", "method": {"name": "r²SCAN perturbation theory to third order, for the electrons at low frequency with the ions held", "program": "The DFT code, with our own scripts for the figures over directions", "known_error": "In our tests on 17 crystals with gaps over 1.5 eV in r²SCAN, a main entry was typically 15% from the one measured with infrared light and at worst 3 times it, in NaNO₂, and small entries were far rougher."}, "notes": ["The response has local fields but no excitons, and keeps r²SCAN's own gap, which is about 1.8 eV on its k-mesh, though a mesh can miss the band edges.", "d is half of χ⁽²⁾, in Voigt's notation with x along a, y along b and z normal to both. Symmetry, and Kleinman's at low frequency, gives the entries that aren't listed, and all change sign in the inverted crystal.", "A powder's d is Kurtz and Perry's root mean square over orientations, which ignores phase matching. The largest d is a size, without its sign.", "The values leave out spin–orbit coupling.", "The remaining notes are on the crystal's structure and ground state.", "The gap in r²SCAN is typically 20 to 30% too narrow, by our tests.", "With spin–orbit coupling a gap in r²SCAN is usually too narrow, so it needn't be nearer the real one than the gap without."], "caution": "Some of these results are doubtful; see the notes after them.", "structure": {"cell": {"a": 10.581, "b": 5.369, "c": 5.576, "beta": 122.32}, "sites": [["Au", "4c", 0.1214, 0, 0.8038], ["B", "4c", 0.1324, 0.5211, 0.3888], ["Se", "2a", 0, 0.7155, 0], ["S", "2b", 0, 0.3689, 0.5], ["S", "4c", 0.2295, 0.2528, 0.3184]], "relaxed_in": "r²SCAN", "starting_structure": "a guess, made by putting other elements into a known structure and scaling its cell"}, "values": {"powder_d_pm_per_V": 33.4, "largest_d_with_pump_and_harmonic_polarised_alike_pm_per_V": 58.5, "light_polarised_for_that_d": "at θ = 77° from z and φ = 138° from x", "d_pm_per_V": {"d16": -39.8, "d22": -30.0, "d14": 15.9, "d23": 6.76}, "refractive_indices_for_light_polarised": {"at θ = 36° from z and φ = 0° from x": 2.887, "along b": 3.079, "at θ = 54° from z and φ = 180° from x": 3.241}, "miller_ratio_pm_per_V": 0.056}, "ground_state": {"method": "r²SCAN", "program": "dft", "energy_above_hull_meV_per_atom": 252, "magnetic_order": "none"}, "notes_on_the_results": {"notes": ["Miller's ratio is the powder's d over the cube of the mean linear susceptibility. The run bounds its own numerical error at 0.13 pm/V in an entry of d.", "A vibration at Γ is imaginary, at 24i cm⁻¹, so in r²SCAN the crystal would distort, unless zero-point motion or heat holds it. The values are for the structure as it stands.", "The remaining notes are on the crystal's structure and ground state.", "The crystal's relaxation moved far from the starting structure.", "Started from a learned potential's guess instead, DFT relaxes the crystal into another form, with space group C2 and 16.65 Å³ per atom, which is 5 meV per atom lower, and which the energy above the hull doesn't count."]}, "run_times": {"this_property": ["r²SCAN DFPT Raman tensors and χ⁽²⁾ with their ground state (8 atoms, 100 k-points, 7×7×7 k-mesh for the density and further k-points of its own for the field's response): 3.3 min on 16 vCPUs (Intel Xeon)."]}}